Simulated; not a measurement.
{"formula": "CaAs", "space_group": "P6_3/mmc", "property": "optical response and colour of a metal", "method": {"name": "r²SCAN+rVV10", "program": "dft", "known_error": "In our tests on 21 metals, its reflectance near 633 nm missed the measured one by 4 percentage points in the median, but by 19 to 28 in copper, TiN and AuAl₂, and in an earlier test by 38 in VN."}, "notes": ["The spectrum is that of independent particles, without local fields or spin–orbit coupling. The free electrons' damping isn't calculated, but taken as 0.1 eV. The transitions between bands are smeared by 0.1 eV, and their lifetimes, which would smooth peaks and dips, are left out.", "The lowest plasmon is taken as the first energy at which ε₁ rises through zero with an ε₂ under 2, or under 5 if that zero is sharp. The strongest peak of energy loss can lie far higher.", "The remaining notes are on the crystal's structure and ground state.", "A measured crystal that otherwise matches it is reported with a distortion to a lower symmetry, which the calculated one lacks."], "caution": "Some of these results are doubtful; see the notes after them.", "values": {"unscreened_plasma_energy_of_free_electrons_eV": 4.94, "least_unscreened_plasma_energy_over_polarisations_eV": 1.1, "polarisation_of_plasmon_and_onset": "along c", "lowest_plasmon_eV": 6.62, "interband_onset_eV": 2.05, "reflectance_percent": {"450 nm": 41, "550 nm": 33, "633 nm": 46, "650 nm": 46}, "permittivity_at_633_nm": {"ε1": 2.1, "ε2": 0.5}, "dip_in_reflectance": {"wavelength_nm": 570, "reflectance_percent": 31}, "interband_ε2": {"0.5 eV": 0.0, "0.75 eV": 0.0, "1 eV": 0.0, "1.25 eV": 0.04, "1.5 eV": 0.08, "2 eV": 0.26, "3 eV": 3.0, "5 eV": 7.4}, "colour_CIELAB": {"L*": 67, "a*": 9, "b*": -6, "C*": 10}, "sunlight_absorbed_by_an_opaque_piece_percent": 57, "daylight_through_a_10_nm_film_percent": 62, "width_of_hyperbolic_range_eV": 1.64, "absorption_of_a_small_sphere_in_water_um2_per_um3": {"400 to 700 nm": 13, "700 to 1350 nm": 0.34}, "mean_interband_ε2_from_800_to_2500_nm": 0.03}, "structure": {"cell": {"a": 4.557, "c": 5.729}, "sites": [["Ca", "2c", "1/3", "2/3", 0.25], ["As", "2a", 0, 0, 0]], "relaxed_in": "r²SCAN+rVV10", "starting_structure": "a calculated one from the Alexandria database"}, "ground_state": {"method": "r²SCAN+rVV10", "program": "dft", "energy_above_hull_meV_per_atom": null, "magnetic_order": "none"}, "notes_on_the_results": {"notes": ["A reflectance is a flat surface's at normal incidence, and the colour is that of its mirror reflection in daylight. They and ε are means over polarisations. The film is free-standing, and the sunlight is AM1.5G. The sphere is far smaller than the wavelength, and a value for a range is a mean over photon energy. The dip is the lowest clear local minimum from 390 to 750 nm, and its place is only rough.", "The crystal is so anisotropic that the film is calculated from the whole tensor of ε, and not from its mean. The film's value is the daylight that passes through flat grains which are much wider than the wavelength, averaged over all their orientations, for unpolarised light that falls face on. A single crystal 10 nm thick would pass 53 to 81%, depending on its orientation. A film whose grains are far smaller than its thickness would pass 58%, by Bruggeman's effective medium. We haven't tested either model of the grains against a measured film, and grains of a size between them can give a value outside both.", "The free electrons' plasma energy is 4.94 eV (1.1 across c and 8.4 along c). The plasmon is given for light polarised along c, where the crystal conducts best. That polarisation's ε₁ first rises through zero at 4.34 eV, but with an ε₂ of 3.0 that is too damped to count as a plasmon. With such a loss a zero counts only if its width is under a fifth of its energy, and this one's width is 1.64 eV. The lowest zero that is sharp, or has little loss, is the plasmon at 6.62 eV. By axis, the lowest plasmons are: 0.42 eV across c and 6.62 eV (a zero at 4.34 eV is too damped) along c.", "Up to 8 eV, the mean ε₂ of the transitions between bands has local peaks of 3.5 at 2.4 eV, 12 at 4.6 eV, 10 at 5.5 eV and 6.0 at 7.7 eV. For light polarised along c, the ε₂ of the transitions between bands first reaches 1 at 2.05 eV. A clear window, in which it stays under 1 just above the plasmon, is looked for only where the plasmon lies under 5 eV.", "At 633 nm, by axis, ε is 7.8 + 0.23i across c and −9.5 + 1.1i along c. Depending on the polarisation, it reflects 22% across c and 94% along c, a contrast of 71 points by the unrounded values.", "Between 0.5 and 5 eV, a small sphere of it in water absorbs with its most prominent peak at 3.30 eV, where its cross-section for each volume is 55 μm² per μm³ and ε is −3.3 + 2.3i for the polarisation that absorbs most. The sphere's plasmon needs ε₁ near −3.5 and a small ε₂.", "From 0.47 eV to 2.11 eV the crystal is hyperbolic: ε₁ is negative for one polarisation and positive for another, and in both larger in size than ε₂. The loss matters least at 1.62 eV, where ε is 7.2 + 0.16i across c and −20 + 1.7i along c. Its lower end is set by the positive ε₁, and just beyond it ε is 1.2 + 1.2i across c. Its upper end is set by the negative ε₁, and just beyond it ε is −3.7 + 3.7i along c. The next widest such range is from 2.44 to 3.40 eV.", "Its free electrons move almost only along one direction. Such a metal often opens a gap by a Peierls distortion, which needs a larger cell or less symmetry than the relaxation allows."]}, "run_times": {"this_property": ["r²SCAN+rVV10 single point with independent-particle optics (4 atoms, 384 k-points, 66 bands, k·p interpolation between the k-points): 29 s on 4 vCPUs (Intel Xeon)."]}}